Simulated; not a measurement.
{"formula": "CaLaPd5Sn2", "space_group": "P4/mmm", "property": "Bader charges", "method": {"name": "r²SCAN, with Bader's analysis of the density", "program": "our DFT code", "known_error": "In our tests on over 100 crystals, our DFT code's and VASP's mean charges of an element differed by 0.01 e in the median, and by about 0.3 e at most, in perchlorates, where our DFT code's match a calculation with all the electrons."}, "notes": ["Sites are numbered by element in the order of the structure's list, and are given only where an element's atoms differ by 0.05 e or more.", "A Bader charge is not an oxidation state: in a salt it's usually smaller, and in an alloy it also counts how the atoms share the space.", "Our own script averages the atoms' charges, and gives any maximum of the density on a bond between two like atoms of a non-metal or metalloid to those atoms.", "Electrons between the atoms, as in an electride, count as an atom's unless the density has a maximum there.", "The values leave out spin–orbit coupling."], "structure": {"cell": {"a": 4.466, "c": 9.433}, "sites": [["Ca", "1a", 0, 0, 0], ["La", "1b", 0, 0, 0.5], ["Pd", "1d", 0.5, 0.5, 0.5], ["Pd", "4i", 0, 0.5, 0.2926], ["Sn", "2h", 0.5, 0.5, 0.1503]], "relaxed_in": "r²SCAN", "starting_structure": "a calculated one from the Alexandria database"}, "values": {"mean_charges_e": {"Ca": 1.47, "La": 1.52, "Pd": -0.61, "Sn": 0.04}, "charges_of_unlike_sites_e": {"Pd1": -0.5, "Pd2": -0.64}, "mean_basin_volumes_Å3": {"Ca": 15.3, "La": 18.9, "Pd": 21.0, "Sn": 24.6}}, "ground_state": {"method": "r²SCAN", "program": "our DFT code", "energy_above_hull_meV_per_atom": 90, "magnetic_order": "none"}, "run_times": {"this_property": ["Our DFT code, r²SCAN single point with Bader charges (9 atoms, 486 k-points): 50 s on 4 vCPUs (Intel Xeon)."]}}